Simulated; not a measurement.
{"formula": "Ba2Mg3AlGe4", "space_group": "P-4m2", "property": "orbital make-up of the electronic states", "method": {"name": "r²SCAN, with Löwdin's projections of the states", "program": "our DFT code", "known_error": "In our tests on 61 crystals, our DFT code and VASP agreed within 0.05 eV on a centre and 1 point on a share nine times in ten, but another choice of orbitals often changes a share by 10 to 60% of itself, and typically moves a centre by 0.1 eV, or by 0.3 for an early metal's d and 0.7 for a metal's p."}, "notes": ["Our DFT code projects the states on free atoms' orbitals, made orthogonal by Löwdin's method, and our own script averages over energy, so counts and shares are approximate.", "A shell's centre is the mean energy of the middle 80% of its filled states, over all its element's atoms, and its marks are the means around their 10% and 90% points. Its count includes its share of the bonds, so a formally empty shell has one too.", "Energies are from the Fermi level, and states are counted down to −17 eV. A shell may have gaps between its marks, so its centre is a mean and needn't be a level. Weight in a distant band can pull a mark far out, and the centre too.", "Densities of states are of both spins, and are converged to about 5%, except beside narrow peaks and in dips. Those at the Fermi level are averaged over about 0.1 eV, so beside a steep edge they take in its tail.", "The rest of the states lies in shells that aren't named, such as most elements' outer s, or in no orbital, as between the atoms. Most metals' empty p shells aren't projected on, so their neighbours' counts and shares take in part of that weight.", "The empty d shell of Ba is projected on for the shares, and not for the counts.", "The d shell of Ba is wide enough to take in part of the neighbours' states, so its weight at the Fermi level can be too high.", "These states are calculated without spin–orbit coupling, which would split Ba 5p."], "structure": {"cell": {"a": 4.678, "c": 11.046}, "sites": [["Ba", "2g", 0, 0.5, 0.2572], ["Mg", "1a", 0, 0, 0], ["Mg", "2g", 0, 0.5, 0.6236], ["Al", "1b", 0.5, 0.5, 0], ["Ge", "1c", 0.5, 0.5, 0.5], ["Ge", "1d", 0, 0, 0.5], ["Ge", "2g", 0, 0.5, 0.8712]], "relaxed_in": "r²SCAN", "starting_structure": "a calculated one from the Alexandria database"}, "values": {"filled_shells": {"Ba 5p": {"electrons_per_atom": 6.0, "centre_eV": -13.99, "lower_mark_eV": -14.1, "upper_mark_eV": -13.4}, "Al 3p": {"electrons_per_atom": 2.1, "centre_eV": -4.3, "lower_mark_eV": -9.4, "upper_mark_eV": -1.7}, "Ge 4s": {"electrons_per_atom": 1.7, "centre_eV": -8.44, "lower_mark_eV": -9.8, "upper_mark_eV": -4.4}, "Ge 4p": {"electrons_per_atom": 3.8, "centre_eV": -2.39, "lower_mark_eV": -5.1, "upper_mark_eV": -0.9}}, "states_at_the_fermi_level_per_eV_per_atom": 0.17, "mean_states_per_eV_per_atom_in_ranges_from_the_fermi_level": {"−1.5 to 0 eV": 0.34, "−0.3 to 0 eV": 0.16, "0 to 0.3 eV": 0.16, "0 to 1.5 eV": 0.34}, "shares_at_the_fermi_level_percent": {"Ge 4p": 43, "Ba 5d": 18, "Al 3p": 9, "Ge 4s": 7, "the rest": 23}, "states_at_the_fermi_level_per_eV_per_atom_of_its_element": {"Ba 5d": 0.15, "Al 3p": 0.16, "Ge 4s": 0.028, "Ge 4p": 0.18}}, "ground_state": {"method": "r²SCAN", "program": "our DFT code", "energy_above_hull_meV_per_atom": 49, "magnetic_order": "none"}, "notes_on_the_results": {"notes": ["Within 1.5 eV of the Fermi level the density of states, per eV and atom and averaged over about 0.1 eV, is highest (0.70) at the lower end of that range. Within 1.5 eV of the Fermi level it is lowest (0.15) at −0.35 eV."]}, "run_times": {"this_property": ["Our DFT code, r²SCAN single point with density of states, 2 runs (10 atoms, 256 k-points, 1,176-point k-mesh for the density of states): 34 to 36 s each on 16 vCPUs (AMD EPYC).", "Of these, the runs added for the analysis of the shells (methods run: r²SCAN) used 9.6 vCPU-minutes.", "Of these, the runs added for the analysis of the Fermi level (methods run: r²SCAN) used 9.1 vCPU-minutes.", "A calculation may also rest on runs that weren't added for it."]}}